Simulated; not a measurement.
{"formula": "Sr7Mg", "space_group": "Fm-3m", "property": "electric field gradients and quadrupole couplings", "method": {"name": "r²SCAN", "program": "dft", "known_error": "In our tests on 74 crystals, none a known magnet or with a U, 83 quadrupole couplings lay typically 10% from the measured ones, but small ones can be far off, and in four salts with nearly degenerate d orbitals Fe's Mössbauer splittings were mostly 1.6 to 3 times too large."}, "caution": "Some of these results are doubtful; see the notes after them.", "structure": {"cell": {"a": 11.85}, "sites": [["Sr", "4a", 0, 0, 0], ["Sr", "24d", 0, 0.25, 0.25], ["Mg", "4b", 0.5, 0.5, 0.5]], "relaxed_in": "r²SCAN", "starting_structure": "a calculated one from the Alexandria database"}, "values": {"sites": null}, "ground_state": {"method": "r²SCAN", "program": "dft", "energy_above_hull_meV_per_atom": 64, "magnetic_order": "antiferromagnetic"}, "notes_on_the_results": {"notes": ["The run for the nuclei lost most of the crystal's weak moments, so its values aren't those of the magnetic state.", "The gradients are for atoms at rest. Vzz is the tensor's principal value of largest size, in 10²¹ V/m², and η its asymmetry. C_Q is the size of eQVzz/h, for ⁸⁷Sr, which has spin 9/2 and Q = +305 mb (Stone, IAEA, INDC(NDS)-0833, 2021). A site's number counts its element's sites in the structure's order. None is given as a value, since a gradient at Sr didn't settle.", "At Sr1, Vzz = −0.45 along ⟨111⟩ and η = 0, so ⁸⁷Sr has C_Q = 3.33 MHz and its highest NQR line at 0.555 MHz. A coarser mesh of k-points changes it by 16%.", "The gradient at Sr2 didn't settle, since its Vzz of about −0.53 changes by 1.48 on a coarser mesh of k-points.", "Vzz at other sites: Mg −0.05. Vzz at Mg is unsure, since it changes much with the k-points.", "The structure's symmetry would allow no gradient at Sr1, but the magnetic order, or a distortion too slight to be shown, breaks that symmetry.", "At another element's site that isn't called unsure, a coarser mesh of k-points may change the gradient by up to a quarter, or by 0.04 × 10²¹ V/m² where it is small.", "The remaining notes are on the crystal's structure and ground state.", "Only some starts reach its moments, and DFT often gives such a metal moments that the real one lacks, so this one's may not be real.", "In its magnetic order, a distortion strains the crystal by up to 0.6% and shifts atoms by up to 0.02 Å, which is averaged out in the structure that is given."]}, "run_times": {"this_property": ["r²SCAN single point with electric field gradients, 2 runs (32 atoms, spin-polarised): 6.1 min (100 k-points) and 13 min (49 k-points) on 16 vCPUs (AMD EPYC)."]}}